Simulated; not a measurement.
{"formula": "KTl2VO4", "space_group": "Pmn2_1", "property": "orbital make-up of the electronic states", "method": {"name": "r²SCAN+rVV10, with Löwdin's projections of the states", "program": "our DFT code", "known_error": "In our tests on 61 crystals, our DFT code and VASP agreed within 0.05 eV on a centre and 1 point on a share nine times in ten, but another choice of orbitals often changes a share by 10 to 60% of itself, and typically moves a centre by 0.1 eV, or by 0.3 for an early metal's d and 0.7 for a metal's p."}, "notes": ["Our DFT code projects the states on free atoms' orbitals, made orthogonal by Löwdin's method, and our own script averages over energy, so counts and shares are approximate.", "A shell's centre is the mean energy of the middle 80% of its filled states, over all its element's atoms, and its marks are the means around their 10% and 90% points. Its count includes its share of the bonds, so a formally empty shell has one too.", "What a shell has below the lowest energy that is counted, as in the 2s bands of N, O and F, is left out, so its count can be short.", "Energies are from the valence-band top, and states are counted down to −12 eV, or −17 for K 3p and Tl 6s. A shell may have gaps between its marks, so its centre is a mean and needn't be a level. Weight in a distant band can pull a mark far out, and the centre too.", "The shares of the highest filled and the lowest empty state are means over any states that are degenerate with them. Those within 0.3 eV can differ, since a flatter band nearby can outweigh that state.", "The rest of the states lies in shells that aren't named, such as most elements' outer s, or in no orbital, as between the atoms. Most metals' empty p shells aren't projected on, so their neighbours' counts and shares take in part of that weight.", "These states are calculated without spin–orbit coupling, which would split Tl 6p.", "The remaining notes are on the crystal's structure and ground state.", "In our tests on thirteen oxides of pentavalent V, the gap in r²SCAN was from 13% narrower than the measured one to 30% wider, and more often wider."], "structure": {"cell": {"a": 7.695, "b": 7.503, "c": 5.608}, "sites": [["K", "2a", 0, 0.1313, 0], ["Tl", "4b", 0.2493, 0.3388, 0.489], ["V", "2a", 0, 0.8828, 0.5013], ["O", "2a", 0, 0.1142, 0.4891], ["O", "2a", 0, 0.8182, 0.7982], ["O", "4b", 0.1805, 0.8058, 0.3615]], "relaxed_in": "r²SCAN+rVV10", "starting_structure": "a calculated one from the Alexandria database"}, "values": {"filled_shells": {"K 3p": {"electrons_per_atom": 5.9, "centre_eV": -12.42, "lower_mark_eV": -12.5, "upper_mark_eV": -12.3}, "Tl 6s": {"electrons_per_atom": 1.7, "centre_eV": -3.74, "lower_mark_eV": -5.8, "upper_mark_eV": -0.6}, "Tl 6p": {"electrons_per_atom": 0.7, "centre_eV": -2.92, "lower_mark_eV": -5.2, "upper_mark_eV": -1.0}, "V 3d": {"electrons_per_atom": 3.0, "centre_eV": -3.64, "lower_mark_eV": -4.9, "upper_mark_eV": -2.4}, "O 2p": {"electrons_per_atom": 4.9, "centre_eV": -2.71, "lower_mark_eV": -4.6, "upper_mark_eV": -1.3}}, "shares_within_0.3_eV_of_the_valence_band_top_percent": {"O 2p": 48, "Tl 6s": 43, "Tl 6p": 5, "V 3d": 2, "the rest": 2}, "shares_within_0.3_eV_of_the_conduction_band_bottom_percent": {"Tl 6p": 64, "V 3d": 15, "O 2p": 6, "Tl 6s": 2, "the rest": 13}, "shares_of_the_highest_filled_state_percent": {"Tl 6s": 47, "O 2p": 45, "Tl 6p": 4, "V 3d": 3, "the rest": 1}, "shares_of_the_lowest_empty_state_percent": {"Tl 6p": 64, "V 3d": 18, "O 2p": 4, "Tl 6s": 1, "the rest": 13}}, "ground_state": {"method": "r²SCAN+rVV10", "program": "our DFT code", "energy_above_hull_meV_per_atom": 33, "magnetic_order": "none"}, "notes_on_the_results": {"notes": ["The highest energy at which K 3p holds most of the states is −12.33 eV, and the next band begins 1.85 eV above that."]}, "run_times": {"this_property": ["Our DFT code, r²SCAN+rVV10 single point with density of states (16 atoms, 80 k-points, 640-point k-mesh for the density of states): 76 s on 16 vCPUs (Intel Xeon)."]}}